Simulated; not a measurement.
{"formula": "NiB2O4", "space_group": "I-42d", "property": "orbital make-up of the electronic states", "method": {"name": "r²SCAN+U (U = 2.4 eV on Ni), with Löwdin's projections of the states", "program": "our DFT code", "known_error": "In our tests on eleven compounds of Cr to Ni, VASP's U, which acts on other orbitals than our DFT code's, gave the d states 1 to 9 points more of the valence edge, in one made the lowest empty state another band's, and moved the d states' centre up by up to 0.4 eV and the anion's p down by up to 0.6 in the five where those were compared, while another choice of orbitals often changes a share by 10 to 60% of itself."}, "notes": ["Our DFT code projects the states on free atoms' orbitals, made orthogonal by Löwdin's method, and our own script averages over energy, so counts and shares are approximate.", "A shell's centre is the mean energy of the middle 80% of its filled states, over all its element's atoms, and its marks are the means around their 10% and 90% points. Its count includes its share of the bonds, so a formally empty shell has one too.", "What a shell has below the lowest energy that is counted, as in the 2s bands of N, O and F, is left out, so its count can be short.", "Energies are from the valence-band top, and states are counted down to −12 eV. A shell may have gaps between its marks, so its centre is a mean and needn't be a level. Weight in a distant band can pull a mark far out, and the centre too.", "The U lowers the filled states of the shell that it acts on and raises the empty ones, so these figures depend on its size.", "The shares of the highest filled and the lowest empty state are means over any states that are degenerate with them. Those within 0.3 eV can differ, since a flatter band nearby can outweigh that state.", "The rest of the states lies in shells that aren't named, such as most elements' outer s, or in no orbital, as between the atoms. Most metals' empty p shells aren't projected on, so their neighbours' counts and shares take in part of that weight.", "The remaining notes are on the crystal's structure and ground state.", "In our tests on oxides of divalent Mn or Ni, the gap in r²SCAN with a U was mostly too narrow, by up to 1.8 eV.", "r²SCAN+U can choose the wrong magnetic order, or give one to a crystal that really has none."], "caution": "The crystal's structure or ground state is in some doubt; see the notes after the results.", "values": {"filled_shells": {"Ni 3d": {"electrons_per_atom": 8.2, "centre_eV": -3.36, "lower_mark_eV": -5.7, "upper_mark_eV": -1.4}, "B 2p": {"electrons_per_atom": 1.1, "centre_eV": -6.15, "lower_mark_eV": -8.4, "upper_mark_eV": -2.9}, "O 2p": {"electrons_per_atom": 5.0, "centre_eV": -3.9, "lower_mark_eV": -8.0, "upper_mark_eV": -0.9}}, "shares_within_0.3_eV_of_the_valence_band_top_percent": {"O 2p": 73, "Ni 3d": 23, "B 2p": 1, "the rest": 4}, "shares_within_0.3_eV_of_the_conduction_band_bottom_percent": {"Ni 3d": 84, "O 2p": 3, "B 2p": 1, "the rest": 13}, "shares_of_the_highest_filled_state_percent": {"O 2p": 74, "Ni 3d": 22, "the rest": 3}, "shares_of_the_lowest_empty_state_percent": {"Ni 3d": 76, "O 2p": 2, "the rest": 21}, "other_spins_edge_below_the_valence_band_top_eV": 0.22, "other_spins_edge_above_the_conduction_band_bottom_eV": 0.17, "top_and_bottom_have_opposite_spins": true}, "structure": {"cell": {"a": 11.58, "c": 5.653}, "sites": [["Ni", "4a", 0, 0, 0], ["Ni", "8d", 0.418, 0.25, 0.125], ["B", "8d", 0.9994, 0.25, 0.125], ["B", "16e", 0.1486, 0.6851, 0.4468], ["O", "8d", 0.2508, 0.25, 0.125], ["O", "8d", 0.5859, 0.25, 0.125], ["O", "16e", 0.0696, 0.6604, 0.2462], ["O", "16e", 0.0732, 0.1861, 0.2945]], "relaxed_in": "r²SCAN+U (U = 2.4 eV on Ni)", "starting_structure": "a calculated one from the Open Quantum Materials Database"}, "ground_state": {"method": "r²SCAN+U", "program": "our DFT code", "energy_above_hull_meV_per_atom": 31, "magnetic_order": "ferrimagnetic", "kind_of_order_is_decided_in_this_method": false}, "notes_on_the_results": {"notes": ["The remaining notes are on the crystal's structure and ground state.", "The crystal lies 31 meV per atom above another structure of this formula, a measured one (COD 1510786) in space group C2/c.", "The magnetic order is undecided, since the lowest states are too close to rank with confidence.", "The gap depends on the order: in r²SCAN+U and on the same k-points, another state, with opposed spins and no net moment, has a gap that is 0.23 eV wider.", "The electrons with a U may settle in several states, and this is the lowest that a search found in this cell."]}, "run_times": {"this_property": ["Our DFT code, r²SCAN+U single point with density of states (42 atoms, 5×5×5 k-mesh, 11×11×11 k-mesh for the density of states, spin-polarised): 18 min on 16 vCPUs (AMD EPYC)."]}}